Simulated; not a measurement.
{"formula": "Ga3AsTe2Se", "space_group": "Cm", "property": "effective masses", "method": {"name": "r²SCAN+rVV10 without spin–orbit coupling or phonons, as the bare bands' conductivity masses, averaged over each edge's carriers at 300 K", "program": "The DFT code and BoltzTraP2 26.3.1", "known_error": "In our tests against HSE06 with spin–orbit coupling, r²SCAN's mean masses were 8% off for the electrons of 12 semiconductors and 13% off for the holes of nine, which were mostly too light."}, "notes": ["A carrier's mass is the harmonic mean over directions.", "The distance to the next band is the least at one k-point, among the states within 0.1 eV of the edge.", "Spin–orbit coupling on its heavy atoms can change the masses markedly.", "The remaining notes are on the crystal's structure and ground state.", "Without spin–orbit coupling, a narrow gap in r²SCAN+rVV10 of a compound of Sb, Te, Hg or Tl can be too wide as well as too narrow."], "structure": {"cell": {"a": 13.361, "b": 4.065, "c": 7.073, "beta": 99.12}, "sites": [["Ga", "2a", 0, 0, 0], ["Ga", "2a", 0.2358, 0, 0.7912], ["Ga", "2a", 0.4863, 0, 0.527], ["As", "2a", 0.4242, 0, 0.8335], ["Te", "2a", 0.6836, 0, 0.5537], ["Te", "2a", 0.9103, 0, 0.3132], ["Se", "2a", 0.1775, 0, 0.0867]], "relaxed_in": "r²SCAN+rVV10", "starting_structure": "a calculated one, made by putting other elements into a structure from the Materials Project or the Crystallography Open Database and relaxing it with the learned potential PET-OMat"}, "values": {"electron_mass_mₑ": 0.14, "electron_masses_by_direction_mₑ": {"at 4° from c": 0.11, "along b": 0.12, "at 4° from the normal to the bc plane": 0.21}, "electron_density_of_states_mass_mₑ": 0.14, "effective_density_of_conduction_states_at_300_K_per_cm3": 1.4e+18, "conduction_bottom_at": "Γ", "distance_to_the_next_conduction_band_eV": 0.65, "hole_mass_mₑ": 0.5, "hole_masses_by_direction_mₑ": {"along b": 0.22, "at 21° from the normal to the ab plane": 0.82, "at 5° from [10−1]": 7.6}, "hole_density_of_states_mass_mₑ": 1.1, "effective_density_of_valence_states_at_300_K_per_cm3": 2.8e+19, "valence_top_at": "Γ", "distance_to_the_next_valence_band_eV": 0.28}, "ground_state": {"method": "r²SCAN+rVV10", "program": "dft", "energy_above_hull_meV_per_atom": 17, "magnetic_order": "none"}, "run_times": {"this_property": ["r²SCAN+rVV10 single point with band energies, 5 runs (7 atoms, 128 k-points): from 14 s (bands at 80 k-points) to 26 s (bands at 320 k-points) on 16 vCPUs (AMD EPYC), summing to 90 s.", "BoltzTraP2, band interpolation and Boltzmann transport (7 atoms, 4 bands, 596 irreducible k-points): 4 s on 4 vCPUs (Intel Xeon).", "Together these used 24 vCPU-minutes."]}}